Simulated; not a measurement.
{"formula": "EuMn2O3", "space_group": "P-3m1", "property": "Mössbauer parameters", "of": {"nucleus": "151Eu"}, "method": {"name": "r²SCAN", "program": "dft", "known_error": "In our tests its isomer shifts missed 26 measured ones by 1.3 mm/s on average, of a range of 14."}, "notes": ["The parameters are for atoms at rest. Velocities are for the γ ray of 21.54 keV. They are calculated without the U, on the structure and in the magnetic order that r²SCAN+U gave. The coupling is eQVzz, for the ground level's tabulated quadrupole moment Q of +903 mb (Stone, IAEA, INDC(NDS)-0833, 2021).", "The isomer shift is against EuF₃, from the density at the nucleus by a straight line that is fitted to the measured shifts of 26 sites. It spreads the shifts of Eu(II) about half as widely again as they are measured. For Eu(III) it has held only in oxides and a fluoride. Beside Cl and Br, r²SCAN left that ion partly divalent, and its shift 4 mm/s too low. We haven't compared this nucleus's calculated couplings with measured ones.", "Spin–orbit coupling is left out, which can move the gradients at and beside Eu. In our tests it moved some heavy elements' by next to nothing, and Bi's in Bi₂Se₃ by over half.", "The gradients are those of the magnetic state, whose order, uneven filling of the orbitals or slight distortion can give a site a gradient or an asymmetry that the structure's symmetry forbids.", "In a metal, Eu that is really trivalent or of intermediate valence can come out too nearly divalent, with a shift that is several mm/s too low.", "The remaining notes are on the crystal's structure and ground state.", "r²SCAN can make the volume of a compound of divalent Eu 5% too small.", "r²SCAN+U can choose the wrong magnetic order, or give one to a crystal that really has none."], "caution": "The crystal's structure or ground state is in some doubt; see the notes after the results.", "structure": {"cell": {"a": 3.3, "c": 7.956}, "sites": [["Eu", "1a", 0, 0, 0], ["Mn", "2d", "1/3", "2/3", 0.3469], ["O", "1b", 0, 0, 0.5], ["O", "2d", "1/3", "2/3", 0.807]], "relaxed_in": "r²SCAN+U (U = 1.7 eV on Mn)", "starting_structure": "a calculated one from the Open Quantum Materials Database"}, "values": {"sites": {"Eu": {"isomer_shift_mm_per_s": -7.5, "quadrupole_coupling_mm_per_s": -20.61, "Vzz_1e21_V_per_m2": -16.4, "asymmetry": 0, "Vzz_axis": "along c"}}}, "ground_state": {"method": "r²SCAN+U", "program": "dft", "energy_above_hull_meV_per_atom": 100, "magnetic_order": "antiferromagnetic"}, "notes_on_the_results": {"notes": ["No hyperfine field is given, since in our tests at Eu and Gd its contact part was 3 to 8 times the whole measured field.", "The remaining notes are on the crystal's structure and ground state.", "Another structure of this formula, one built by analogy in space group Immm, lies 33 meV per atom below the crystal.", "The lowest calculated mixture of competing phases rests on the fitted energy of Mn, with which that metal's compounds are usually off by 0.1 eV for each of its atoms, and seldom by over 0.3. Alloys and other metal-rich compounds of Mn are left out in r²SCAN+U, and one of them might lower the mixture.", "The electrons with a U may settle in several states, and this is the lowest that a search found in this cell.", "r²SCAN puts europium's filled 4f states too high, which often closes a gap. In that functional the crystal's electrons nearly fill whole bands, so the real one may well be a semiconductor."]}, "run_times": {"this_property": ["r²SCAN single point (12 atoms, 98 k-points, spin-polarised): 51 s on 4 vCPUs (Intel Xeon).", "r²SCAN single point (12 atoms, 900 k-points, spin-polarised): 73 s on 16 vCPUs (Intel Xeon).", "r²SCAN single point with electric field gradients, 2 runs (12 atoms, spin-polarised): 68 s (900 k-points) and 2.2 min (1,444 k-points) on 16 vCPUs (Intel Xeon).", "Together these used 76 vCPU-minutes."]}}